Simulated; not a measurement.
{"formula": "Y2Zr4In3N3", "space_group": "C2/c", "property": "relaxed structure and formation energy", "method": {"name": "r²SCAN", "program": "dft", "known_error": "On compounds other than oxides and halides in our tests, it missed measured formation enthalpies by 0.06 eV per atom and volumes by 1.6% on average. Its competing phases and elements may have used any of our builds. Put on one zero, their energies agreed within 0.13 meV per atom in nine of ten, but about one magnetic run in fifty ended in another state."}, "notes": ["A learned potential took the relaxation's first steps, and DFT finished it. No distortion of lower symmetry was looked for, except any that an order of spins or orbitals brings, so the crystal may be unstable against one.", "The hull is built from a list of measured and predicted phases of these elements, in the same method. Most of those were relaxed by a learned potential and then loosely by DFT, which in a few left the potential's cell as it was.", "In our tests the cohesive energies of 22 transition metals missed by 0.4 eV per atom on average, and a compound carries its elements' errors in proportion.", "The states at the Fermi level are averaged over about 0.1 eV.", "A label such as Zr1 counts that element's sites, in the structure's order.", "Our list of phases has no other structure of this formula, so none was compared."], "values": {"formation_energy_eV_per_atom": -1.244, "energy_above_hull_meV_per_atom": 23, "cohesive_energy_eV_per_atom": 5.62, "band_gap_eV": 0.0, "states_at_fermi_level_per_eV_per_atom": 0.3, "unenhanced_sommerfeld_coefficient_mJ_per_K2_per_mol_of_atoms": 0.7, "density_g_per_cm3": 6.93, "volume_Å3_per_atom": 18.56, "magnetic_order": "none", "dimensions_of_bonding": 3, "is_polar": false, "nearest_neighbours_Å": {"Zr–N": 2.25, "Y–N": 2.44, "In–In": 3.07}, "neighbours": {"Y": "3 N (2 at 2.44 and 1 at 2.46 Å), 8 Zr at 3.23 to 3.45 Å, 3 In (1 at 3.31, 1 at 3.33 and 1 at 3.34 Å) and 1 Y at 3.45 Å", "Zr1 and Zr2": "3 N at 2.25 to 2.29 Å, 5 Zr at 3.03 to 3.44 Å, 3 In at 3.11 to 3.13 Å and 4 Y at 3.23 to 3.45 Å", "In1 and In2": "4 In at 3.07 to 3.08 Å, 4 Zr at 3.11 to 3.13 Å and 2 Y at 3.31 to 3.34 Å", "N1 and N2": "4 Zr at 2.25 to 2.29 Å and 2 Y at 2.44 to 2.46 Å [NZr₄Y₂ octahedron, angles 83 to 98°]"}, "lowest_mixture_of_other_formulas": [{"formula": "InZr4N3", "space_group": "P6_3/mmc", "share_of_atoms": 0.667, "formation_energy_eV_per_atom": -1.591, "structure_is_from": "OQMD"}, {"formula": "YIn", "space_group": "Cmcm", "share_of_atoms": 0.333, "formation_energy_eV_per_atom": -0.621, "structure_is_by_analogy": true}], "energy_above_that_mixture_meV_per_atom": 23}, "structure": {"cell": {"a": 10.209, "b": 5.893, "c": 15.198, "beta": 102.98}, "sites": [["Y", "8f", 0.048, 0.0809, 0.9029], ["Zr", "8f", 0.1087, 0.4102, 0.077], ["Zr", "8f", 0.2276, 0.4196, 0.4229], ["In", "4e", 0, 0.5033, 0.25], ["In", "8f", 0.2073, 0.1236, 0.251], ["N", "4c", 0.25, 0.25, 0], ["N", "8f", 0.0847, 0.2539, 0.5]], "relaxed_in": "r²SCAN", "before_relaxation": {"source": "a calculated one from the Open Quantum Materials Database", "space_group": "C2/c", "cell": {"a": 10.226, "b": 5.905, "c": 15.25, "beta": 102.94}, "sites": [["Y", "8f", 0.0487, 0.081, 0.9042], ["Zr", "8f", 0.1092, 0.4109, 0.0777], ["Zr", "8f", 0.227, 0.4197, 0.4224], ["In", "4e", 0, 0.5216, 0.25], ["In", "8f", 0.1987, 0.1159, 0.251], ["N", "4c", 0.25, 0.25, 0], ["N", "8f", 0.0848, 0.2543, 0.5]]}}, "notes_on_the_results": {"notes": ["Through its 3 N, Y shares edges with 1 Y and 2 Zr, and corners with 1 Y (Y–N–Y 180°) and 8 Zr. Through its 3 N, each Zr shares edges with 1 Y and 2 Zr, and corners with 4 Y and 5 Zr (Zr–N–Zr 95 to 180°). That count leaves out In.", "The formation energy is relative to hcp Y (ferromagnetic in r²SCAN, unlike the real metal; the moments lower that metal by about 40 meV per Y atom), ω-Zr (lower in r²SCAN than its usual form), tetragonal In and N₂ molecules.", "The YIn in the mixture lies 17 meV per atom below a measured form, which is in space group Pm-3m (COD 1539397).", "No lower state came from starting with parallel spins."]}, "run_times": {"relaxation_and_ground_state": ["The learned potential PET-MAD, first guess at the structure, which DFT may not use (24 atoms): 13 s on 4 vCPUs (AMD EPYC).", "r²SCAN single point, 5 runs (24 atoms): from 10 s (24 k-points, spin-polarised) to 36 s (200 k-points) on 16 vCPUs, summing to 2.0 min.", "r²SCAN relaxation (24 atoms, 98 k-points, 5 steps): 40 s on 16 vCPUs (Intel Xeon).", "r²SCAN single point with band energies (24 atoms, 120 k-points, bands at 164 k-points): 44 s on 16 vCPUs (AMD EPYC).", "Together these used 56 vCPU-minutes."]}}